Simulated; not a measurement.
{"formula": "ScCuSi", "space_group": "Pnma", "property": "band gap", "method": {"name": "HSE06, without phonons or spin–orbit coupling", "program": "dft", "known_error": "In our tests HSE06 closed several narrow gaps, of up to 0.3 eV, and an optical one of 0.75 eV. A zero can also be false where the real crystal has a lower symmetry."}, "values": {"band_gap_eV": 0.0}, "structure": {"cell": {"a": 6.554, "b": 3.972, "c": 7.164}, "sites": [["Sc", "4c", 0.0066, 0.25, 0.197], ["Cu", "4c", 0.1592, 0.25, 0.5681], ["Si", "4c", 0.2738, 0.25, 0.8938]], "relaxed_in": "r²SCAN", "starting_structure": "a calculated one from the Materials Project"}, "ground_state": {"method": "r²SCAN", "program": "dft", "energy_above_hull_meV_per_atom": 0, "band_gap_eV": 0.0, "magnetic_order": "none"}, "notes_on_the_results": {"notes": ["The valence and conduction bands overlap, by at least 0.55 eV."]}, "run_times": {"this_property": ["HSE06 single point with band energies (12 atoms, 108 k-points, bands at 11 k-points): 4.8 min on 16 vCPUs (AMD EPYC)."]}}